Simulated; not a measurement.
{"formula": "Y2Cu7Ga3", "space_group": "P2/m", "property": "electric field gradients and quadrupole couplings", "method": {"name": "r²SCAN", "program": "dft", "known_error": "In our tests on 74 crystals, 83 quadrupole couplings of various elements lay typically 10% from the measured ones, and within 25% four times in five, though small ones can be far off."}, "notes": ["The gradients are for atoms at rest. Vzz is the tensor's principal value of largest size. A coupling is the size of eQVzz/h, for the isotope's tabulated quadrupole moment Q (Stone, IAEA, INDC(NDS)-0833, 2021). A site's number counts its element's sites in the structure's order."], "caution": "Some of these results are doubtful; see the notes after them.", "values": {"sites": {"Y": {"Vzz_1e21_V_per_m2": 5.04, "asymmetry": 0.27}, "Cu1": {"Vzz_1e21_V_per_m2": 3.4, "asymmetry": 0.66, "Vzz_axis": "at 61° to its shortest bond (to Ga)", "isotope": "63Cu", "quadrupole_coupling_size_MHz": 18.1, "highest_NQR_line_MHz": 9.68}, "Cu2": {"Vzz_1e21_V_per_m2": 3.98, "asymmetry": 0.64, "Vzz_axis": "at 89° to its shortest bond (to Cu)", "isotope": "63Cu", "quadrupole_coupling_size_MHz": 21.2, "highest_NQR_line_MHz": 11.3}, "Cu3": {"Vzz_1e21_V_per_m2": -3.72, "asymmetry": 0.19, "Vzz_axis": "along b", "isotope": "63Cu", "quadrupole_coupling_size_MHz": 19.8, "highest_NQR_line_MHz": 9.97}, "Cu4": {"Vzz_1e21_V_per_m2": 2.17, "asymmetry": 0.71, "Vzz_axis": "at 89° to its shortest bond (to Cu)", "isotope": "63Cu", "quadrupole_coupling_size_MHz": 11.5, "highest_NQR_line_MHz": 6.23}, "Cu5": {"Vzz_1e21_V_per_m2": -2.84, "asymmetry": 0.85, "Vzz_axis": "along b", "isotope": "63Cu", "quadrupole_coupling_size_MHz": 15.1, "highest_NQR_line_MHz": 8.42}, "Ga1": {"Vzz_1e21_V_per_m2": 4.13, "asymmetry": 0.46, "isotope": "69Ga", "quadrupole_coupling_size_MHz": 17.1, "highest_NQR_line_MHz": 8.84}, "Ga2": {"Vzz_1e21_V_per_m2": 2.13, "asymmetry": 0.95, "isotope": "69Ga", "quadrupole_coupling_size_MHz": 8.79, "highest_NQR_line_MHz": 5.01}}}, "structure": {"cell": {"a": 5.057, "b": 4.104, "c": 8.803, "beta": 90.76}, "sites": [["Y", "2m", 0.2501, 0, 0.2486], ["Cu", "1b", 0, 0.5, 0], ["Cu", "1e", 0.5, 0.5, 0], ["Cu", "1f", 0, 0.5, 0.5], ["Cu", "2m", 0.2453, 0, 0.5822], ["Cu", "2m", 0.2532, 0, 0.92], ["Ga", "1h", 0.5, 0.5, 0.5], ["Ga", "2n", 0.235, 0.5, 0.756]], "relaxed_in": "r²SCAN", "starting_structure": "a guess, made by putting other elements into another crystal's structure, and relaxing or resizing it with learned potentials"}, "ground_state": {"method": "r²SCAN", "program": "dft", "energy_above_hull_meV_per_atom": 0, "magnetic_order": "none"}, "notes_on_the_results": {"notes": ["At Cu4, a coarser mesh of k-points changes the gradient by 5%.", "By Löwdin's projections, Cu1's d orbitals hold 9.74 electrons, and dxy + dx²−y² − (dxz + dyz)/2 − dz² is −0.01, with z along the axis of Vzz; Cu2's d orbitals hold 9.75 electrons, and dxy + dx²−y² − (dxz + dyz)/2 − dz² is −0.02, with z along the axis of Vzz; Cu3's d orbitals hold 9.71 electrons, and dxy + dx²−y² − (dxz + dyz)/2 − dz² is −0.04, with z along the axis of Vzz. These counts move charge from anions to cations, so they compare only between sites with like neighbours, and to about 0.03 electron. A positive imbalance makes Vzz more positive, but uneven p orbitals, which aren't counted, often outweigh it.", "At Y, Ga1 and Ga2, a coarser mesh of k-points may change the gradient by up to a quarter, or by 0.04 × 10²¹ V/m² where it is small.", "Where the asymmetry is near 1, Vzz's sign and axis say little."]}, "run_times": {"this_property": ["r²SCAN single point with electric field gradients, 2 runs (12 atoms): 19 s (448 k-points) and 37 s (990 k-points) on 16 vCPUs (AMD EPYC).", "r²SCAN single point (12 atoms, 448 k-points): 26 s on 16 vCPUs (AMD EPYC).", "Together these used 22 vCPU-minutes."]}}